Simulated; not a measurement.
{"formula": "C34H32CoN6O6", "space_group": "P-1", "property": "electric field gradients and quadrupole couplings", "method": {"name": "r²SCAN+rVV10", "program": "dft", "known_error": "In our tests on 74 crystals, none a known magnet or with a U, 83 quadrupole couplings lay typically 10% from the measured ones, but small ones can be far off, and in four salts with nearly degenerate d orbitals Fe's Mössbauer splittings were mostly 1.6 to 3 times too large."}, "notes": ["The gradients are for atoms at rest. Vzz is the tensor's principal value of largest size. A coupling is the size of eQVzz/h, for the isotope's tabulated quadrupole moment Q (Stone, IAEA, INDC(NDS)-0833, 2021). A site's number counts its element's sites in the structure's order.", "The gradients are those of the magnetic state, whose order, uneven filling of the orbitals or slight distortion can give a site a gradient or an asymmetry that the structure's symmetry forbids. Where it makes a site's atoms differ, the largest is given. An NQR line leaves out the hyperfine field of that order, which would split it.", "Our tests had no ²H, and no ¹⁴N in a molecule. Where water or a CH₃, NH₃ or NH₄ group turns, a measured coupling is an average, and can be far smaller.", "The remaining notes are on the crystal's structure and ground state.", "Without a U, the gap in r²SCAN+rVV10 of a compound with moments on an open d shell can be several times too narrow.", "r²SCAN+rVV10 can choose the wrong magnetic order, or give one to a crystal that really has none."], "caution": "Some of these results are doubtful; see the notes after them.", "values": {"sites": {"N1": {"Vzz_1e21_V_per_m2": -7.51, "asymmetry": 0.25, "isotope": "14N", "quadrupole_coupling_size_MHz": 3.71, "highest_NQR_line_MHz": 3.02}, "N2": {"Vzz_1e21_V_per_m2": -10.7, "asymmetry": 0.34, "isotope": "14N", "quadrupole_coupling_size_MHz": 5.27, "highest_NQR_line_MHz": 4.4}, "N3": {"Vzz_1e21_V_per_m2": -9.05, "asymmetry": 0.3, "isotope": "14N", "quadrupole_coupling_size_MHz": 4.47, "highest_NQR_line_MHz": 3.69}, "H1": {"Vzz_1e21_V_per_m2": 2.82, "asymmetry": 0.03, "isotope": "2H", "quadrupole_coupling_size_MHz": 0.195, "highest_NQR_line_MHz": 0.148}, "H2": {"Vzz_1e21_V_per_m2": 2.8, "asymmetry": 0.07, "isotope": "2H", "quadrupole_coupling_size_MHz": 0.193, "highest_NQR_line_MHz": 0.148}, "H3": {"Vzz_1e21_V_per_m2": 2.83, "asymmetry": 0.05, "isotope": "2H", "quadrupole_coupling_size_MHz": 0.196, "highest_NQR_line_MHz": 0.149}, "H4": {"Vzz_1e21_V_per_m2": 2.86, "asymmetry": 0.03, "isotope": "2H", "quadrupole_coupling_size_MHz": 0.198, "highest_NQR_line_MHz": 0.15}, "H5": {"Vzz_1e21_V_per_m2": 2.88, "asymmetry": 0.03, "isotope": "2H", "quadrupole_coupling_size_MHz": 0.199, "highest_NQR_line_MHz": 0.151}, "H6": {"Vzz_1e21_V_per_m2": 2.88, "asymmetry": 0.05, "isotope": "2H", "quadrupole_coupling_size_MHz": 0.199, "highest_NQR_line_MHz": 0.152}, "H7": {"Vzz_1e21_V_per_m2": 2.68, "asymmetry": 0.08, "isotope": "2H", "quadrupole_coupling_size_MHz": 0.185, "highest_NQR_line_MHz": 0.143}, "H8": {"Vzz_1e21_V_per_m2": 2.91, "asymmetry": 0.15, "isotope": "2H", "quadrupole_coupling_size_MHz": 0.201, "highest_NQR_line_MHz": 0.158}, "H9": {"Vzz_1e21_V_per_m2": 2.72, "asymmetry": 0.07, "isotope": "2H", "quadrupole_coupling_size_MHz": 0.188, "highest_NQR_line_MHz": 0.144}, "H10": {"Vzz_1e21_V_per_m2": 2.9, "asymmetry": 0.05, "isotope": "2H", "quadrupole_coupling_size_MHz": 0.2, "highest_NQR_line_MHz": 0.153}, "H11": {"Vzz_1e21_V_per_m2": 2.98, "asymmetry": 0.14, "isotope": "2H", "quadrupole_coupling_size_MHz": 0.206, "highest_NQR_line_MHz": 0.162}, "H12": {"Vzz_1e21_V_per_m2": 2.82, "asymmetry": 0.04, "isotope": "2H", "quadrupole_coupling_size_MHz": 0.195, "highest_NQR_line_MHz": 0.148}, "H13": {"Vzz_1e21_V_per_m2": 2.71, "asymmetry": 0.07, "isotope": "2H", "quadrupole_coupling_size_MHz": 0.187, "highest_NQR_line_MHz": 0.143}, "H14": {"Vzz_1e21_V_per_m2": 2.87, "asymmetry": 0.03, "isotope": "2H", "quadrupole_coupling_size_MHz": 0.198, "highest_NQR_line_MHz": 0.15}, "H15": {"Vzz_1e21_V_per_m2": 2.88, "asymmetry": 0.05, "isotope": "2H", "quadrupole_coupling_size_MHz": 0.199, "highest_NQR_line_MHz": 0.152}, "H16": {"Vzz_1e21_V_per_m2": 2.87, "asymmetry": 0.03, "isotope": "2H", "quadrupole_coupling_size_MHz": 0.198, "highest_NQR_line_MHz": 0.15}, "Co": {"Vzz_1e21_V_per_m2": -18.0, "asymmetry": 0.35, "Vzz_axis": "towards a neighbouring N", "isotope": "59Co", "quadrupole_coupling_size_MHz": 183, "highest_NQR_line_MHz": 38.8}, "C1": {"Vzz_1e21_V_per_m2": 2.95, "asymmetry": 0.16}, "C2": {"Vzz_1e21_V_per_m2": 3.56, "asymmetry": 0.11}, "C3": {"Vzz_1e21_V_per_m2": 3.96, "asymmetry": 0.01}, "C4": {"Vzz_1e21_V_per_m2": -2.58, "asymmetry": 0.69}, "C5": {"Vzz_1e21_V_per_m2": 2.98, "asymmetry": 0.1}, "C6": {"Vzz_1e21_V_per_m2": 3.23, "asymmetry": 0.81}, "C7": {"Vzz_1e21_V_per_m2": 3.2, "asymmetry": 0.62}, "C8": {"Vzz_1e21_V_per_m2": 3.08, "asymmetry": 0.04}, "C9": {"Vzz_1e21_V_per_m2": 3.09, "asymmetry": 0.79}, "C10": {"Vzz_1e21_V_per_m2": 3.08, "asymmetry": 0.05}, "C11": {"Vzz_1e21_V_per_m2": 3.07, "asymmetry": 0.22}, "C12": {"Vzz_1e21_V_per_m2": 3.49, "asymmetry": 0.23}, "C13": {"Vzz_1e21_V_per_m2": 3.28, "asymmetry": 0.15}, "C14": {"Vzz_1e21_V_per_m2": 3.82, "asymmetry": 0.07}, "C15": {"Vzz_1e21_V_per_m2": 3.38, "asymmetry": 0.03}, "C16": {"Vzz_1e21_V_per_m2": 2.98, "asymmetry": 0.12}, "C17": {"Vzz_1e21_V_per_m2": 3.16, "asymmetry": 0.63}, "O1": {"Vzz_1e21_V_per_m2": -13.8, "asymmetry": 0.57, "isotope": "17O", "quadrupole_coupling_size_MHz": 8.55, "highest_NQR_line_MHz": 2.43}, "O2": {"Vzz_1e21_V_per_m2": -12.4, "asymmetry": 0.66, "isotope": "17O", "quadrupole_coupling_size_MHz": 7.7, "highest_NQR_line_MHz": 2.15}, "O3": {"Vzz_1e21_V_per_m2": -13.3, "asymmetry": 0.39, "isotope": "17O", "quadrupole_coupling_size_MHz": 8.24, "highest_NQR_line_MHz": 2.4}}}, "structure": {"cell": {"a": 5.93, "b": 9.436, "c": 13.469, "alpha": 91.15, "beta": 92.69, "gamma": 103.67}, "sites": [["N", "2i", 0.0199, 0.2158, 0.9553], ["N", "2i", 0.0934, 0.5236, 0.4788], ["N", "2i", 0.3294, 0.1371, 0.7475], ["H", "2i", 0.0528, 0.5921, 0.8403], ["H", "2i", 0.0256, 0.2065, 0.7462], ["H", "2i", 0.004, 0.2364, 0.5628], ["H", "2i", 0.0818, 0.87, 0.7456], ["H", "2i", 0.1963, 0.7215, 0.61], ["H", "2i", 0.3285, 0.5955, 0.1573], ["H", "2i", 0.3324, 0.8331, 0.0793], ["H", "2i", 0.3032, 0.0608, 0.8648], ["H", "2i", 0.373, 0.2826, 0.985], ["H", "2i", 0.3595, 0.9053, 0.4481], ["H", "2i", 0.3684, 0.9261, 0.9157], ["H", "2i", 0.3147, 0.1751, 0.4622], ["H", "2i", 0.3665, 0.9299, 0.2642], ["H", "2i", 0.4059, 0.53, 0.913], ["H", "2i", 0.484, 0.5636, 0.4008], ["H", "2i", 0.4004, 0.589, 0.7328], ["Co", "1a", 0, 0, 0], ["C", "2i", 0.022, 0.6943, 0.6364], ["C", "2i", 0.0421, 0.223, 0.2889], ["C", "2i", 0.0416, 0.486, 0.8718], ["C", "2i", 0.1392, 0.4295, 0.404], ["C", "2i", 0.1685, 0.6169, 0.1261], ["C", "2i", 0.1723, 0.7497, 0.0831], ["C", "2i", 0.1578, 0.1824, 0.7], ["C", "2i", 0.1451, 0.1973, 0.5977], ["C", "2i", 0.2225, 0.3155, 0.9532], ["C", "2i", 0.2402, 0.4513, 0.9127], ["C", "2i", 0.2666, 0.2603, 0.2536], ["C", "2i", 0.3326, 0.1719, 0.1699], ["C", "2i", 0.3629, 0.4676, 0.3686], ["C", "2i", 0.3191, 0.1644, 0.5423], ["C", "2i", 0.4265, 0.3828, 0.2947], ["C", "2i", 0.5, 0.8802, 0.4082], ["C", "2i", 0.5025, 0.8932, 0.3058], ["O", "2i", 0.1765, 0.063, 0.1365], ["O", "2i", 0.3055, 0.0126, 0.9295], ["O", "2i", 0.4652, 0.789, 0.8595]], "relaxed_in": "r²SCAN+rVV10", "starting_structure": "a measured one from the Crystallography Open Database"}, "ground_state": {"method": "r²SCAN+rVV10", "program": "dft", "energy_above_hull_meV_per_atom": 203, "magnetic_order": "ferromagnetic", "kind_of_order_is_decided_in_this_method": false}, "notes_on_the_results": {"notes": ["By Löwdin's projections, Co's d orbitals hold 7.24 electrons, and dxy + dx²−y² − (dxz + dyz)/2 − dz² is −0.59, with z along the axis of Vzz. These counts move charge from anions to cations, so they compare only between sites with like neighbours, and to about 0.03 electron. A positive imbalance makes Vzz more positive, but uneven p orbitals, which aren't counted, often outweigh it.", "Where the asymmetry is near 1, Vzz's sign and axis say little.", "The remaining notes are on the crystal's structure and ground state.", "Its volume ends 8% smaller than in the measured structure from which it began. The calculation leaves out thermal and zero-point expansion.", "The magnetic order is undecided, since the lowest states are too close to rank with confidence."]}, "run_times": {"this_property": ["r²SCAN+rVV10 single point with electric field gradients (79 atoms, 64 k-points, spin-polarised): 3.1 min on 16 vCPUs (AMD EPYC).", "r²SCAN+rVV10 single point (79 atoms, 64 k-points, spin-polarised): 4.2 min on 16 vCPUs (AMD EPYC).", "Together these used 2.0 vCPU-hours."]}}